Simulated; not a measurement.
{"formula": "Pb4V2O4(Se2O5)(SeO3)4", "space_group": "Fdd2", "property": "relaxed structure and ground state", "method": {"name": "SCAN", "program": "VASP 6.6.1", "in_general": "The crystal is relaxed with density functional theory in VASP, a plane-wave PAW code, using SCAN, a meta-GGA functional, with spin. DFT starts from a learned potential's guess (PET-MAD or PET-OMat) where that lies near the starting structure, and from the starting structure too where the guess goes far. A few collinear magnetic orders are tried wherever a moment survives, and the relaxation keeps the starting symmetry unless such an order lowers it. All this is at 0 K, for perfectly ordered crystals, without zero-point energy, spin–orbit coupling, a Hubbard U or long-range dispersion forces. VASP gives the energies, forces and stresses, and our own optimiser moves the atoms and the cell, with the stress corrected for the finite cutoff.", "caveats": ["Spin–orbit coupling, which is left out, may narrow this gap. In our tests on 186 insulators with lead, pooled over methods from PBE and r²SCAN to hybrids and G₀W₀, it took 0.3 eV off the gap in the median, and up to 1.4."]}, "structure": {"cell": {"a": 12.286, "b": 24.887, "c": 13.031}, "sites": [["Pb", "16b", 0.1047, 0.2114, 0], ["Pb", "16b", 0.1178, 0.1309, 0.7196], ["V", "16b", 0.1095, 0.1324, 0.2567], ["Se", "16b", 0.0977, 0.0594, 0.9603], ["Se", "16b", 0.1075, 0.4503, 0.7254], ["Se", "16b", 0.1187, 0.0299, 0.5068], ["O", "8a", 0, 0, 0.443], ["O", "16b", 0.0152, 0.4269, 0.5351], ["O", "16b", 0.028, 0.4045, 0.7918], ["O", "16b", 0.0459, 0.2094, 0.5637], ["O", "16b", 0.0467, 0.0575, 0.8391], ["O", "16b", 0.0585, 0.0568, 0.6113], ["O", "16b", 0.0623, 0.1678, 0.1611], ["O", "16b", 0.0677, 0.2258, 0.8038], ["O", "16b", 0.0713, 0.1565, 0.3958], ["O", "16b", 0.0739, 0.3298, 0.463], ["O", "16b", 0.0853, 0.3697, 0.2057]], "relaxed_in": "SCAN", "starting_structure": "a measured one from the Crystallography Open Database", "before_relaxation": {"space_group": "Fdd2", "cell": {"a": 12.215, "b": 25.029, "c": 13.015}, "sites": [["Pb", "16b", 0.1076, 0.2117, 0], ["Pb", "16b", 0.1216, 0.1295, 0.722], ["V", "16b", 0.1074, 0.1321, 0.2568], ["Se", "16b", 0.0979, 0.0598, 0.9608], ["Se", "16b", 0.1096, 0.4501, 0.7256], ["Se", "16b", 0.118, 0.0287, 0.5089], ["O", "8a", 0, 0, 0.4459], ["O", "16b", 0.0154, 0.427, 0.5333], ["O", "16b", 0.0303, 0.4059, 0.7921], ["O", "16b", 0.0435, 0.2107, 0.5601], ["O", "16b", 0.0477, 0.0562, 0.8403], ["O", "16b", 0.0582, 0.0557, 0.6135], ["O", "16b", 0.0593, 0.1678, 0.1602], ["O", "16b", 0.0693, 0.2258, 0.8046], ["O", "16b", 0.0697, 0.1571, 0.3961], ["O", "16b", 0.0772, 0.3317, 0.4604], ["O", "16b", 0.0874, 0.3697, 0.2046]]}}, "values": {"volume_Å3_per_atom": 15.09, "density_g_per_cm3": 5.8, "formation_energy_eV_per_atom": -1.363, "band_gap_eV": 2.56, "least_direct_gap_eV": 2.58, "magnetic_order": "none"}, "measured": ["Measured at an unlisted temperature: a = 12.215 Å, b = 25.029 Å and c = 13.015 Å (Yeon et al., Inorganic Chemistry, 2011; COD 4327891). The relaxed volume is 0.1% larger. In the measured cell, the relaxed fractional coordinates put every atom within 0.08 Å of its measured place."], "notes_on_the_results": {"notes": ["Relaxed Pb₄V₂O₄(Se₂O₅)(SeO₃)₄: space group Fdd2, 66 atoms in the primitive cell, 15.09 Å³ per atom, 5.80 g/cm³", "Neighbours: Pb1 has 7 O at 2.42 to 2.92 Å [2 more O at 3.12 to 3.17 Å]. Pb2 has 7 O at 2.43 to 2.95 Å [1 more O at 3.14 Å]. V has 5 O (2 at 1.63 to 1.64 and 3 at 1.93 to 1.98 Å, the nearest two 110° apart). Se1, Se2 and Se3 have 3 O at 1.67 to 1.84 Å [SeO₃ trigonal pyramid]. O1 has 2 Se at 1.84 Å (126° apart). O2 has 1 Se at 1.73 Å and 1 V at 1.93 Å (Se–O–V 130°). O3 and O9 have 1 Se at 1.73 to 1.74 Å, 1 V at 1.97 to 1.98 Å (Se–O–V 128 to 132°) and 1 Pb at 2.71 to 2.84 Å. O4 and O8 have 1 Se at 1.67 Å and 2 Pb at 2.62 to 2.95 Å. O5 has 1 Se at 1.70 Å and 3 Pb (1 at 2.56, 1 at 2.67 and 1 at 2.92 Å). O6 has 1 Se at 1.69 Å and 1 Pb at 2.43 Å (Se–O–Pb 130°). O7 and O10 have 1 V at 1.63 to 1.64 Å and 1 Pb at 2.42 to 2.47 Å (V–O–Pb 135 to 146°). O11 has 1 Se at 1.71 Å and 2 Pb at 2.47 and 2.50 Å. The shortest Pb–V distance is 3.81 Å and Pb–Pb 3.99 Å.", "DFT ends in this structure both from the starting structure and from a learned potential's guess.", "Formation energy: −1.363 eV per atom, from fcc Pb (space group Fm-3m), bcc V (space group Im-3m, ferromagnetic in SCAN, unlike the real metal), trigonal Se (space group P3_121) and O₂ molecules.", "Magnetism: no moments survive from a start with parallel spins.", "Band gap (SCAN): 2.56 eV, indirect, from Γ to a point near k = (0.6, 0, 0). The least direct gap is 2.58 eV, at Γ. Spin–orbit coupling, which is left out, may narrow this gap. In our tests on 186 insulators with lead, pooled over methods from PBE and r²SCAN to hybrids and G₀W₀, it took 0.3 eV off the gap in the median, and up to 1.4. Here k is in the reciprocal axes of the conventional cell."]}, "run_times": {"this_calculation": ["The learned potential PET-OMat, first guess at the structure, which DFT may not use (66 atoms): 19 s on 4 vCPUs (Intel Xeon).", "VASP, SCAN single point, 3 runs (66 atoms): from 40 min to 63 min (both of those: 9 k-points, spin-polarised, light settings) on 16 vCPUs (AMD EPYC), summing to 2.4 h.", "The learned potential PET-OMat, finite-difference Hessian to precondition DFT's relaxation, 2 runs (66 atoms): 19 s each on 4 vCPUs (Intel Xeon).", "VASP, SCAN relaxation, 2 runs (66 atoms, 9 k-points): 99 min (8 steps) and 1.7 h (9 steps) on 32 vCPUs (AMD EPYC).", "VASP, SCAN single point with band energies (66 atoms, 9 k-points, bands at 63 k-points): 2.1 h on 16 vCPUs (Intel Xeon).", "Together these used 180 vCPU-hours."]}}